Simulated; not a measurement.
{"material": "Pt(001) on Pt₂Si(101) (ThH₂ structure)", "family": "metal films on silicides and a germanide", "design": {"metal": "Pt(001)", "substrate": "Pt2Si(101)"}, "interface": "Pt(001) on Pt₂Si(101) (ThH₂ structure)", "metal_structure": "fcc", "model": "A clean film on a clean face, at 0 K. It is strained to a common cell with at least six of its atoms to a layer, and never to a smaller one or a multiple of that, even where the two lattices match, so it usually meets the face at many different sites. The work of adhesion is the work to part them, or twice the metal's surface energy if that is less. The contact angle follows from it by the Young–Dupré equation.", "method": "r²SCAN+rVV10 with PAW at 450 eV, in the DFT code. The learned potential PET-MAD searched for the face's reconstruction and the film's placing, and DFT relaxed the lowest that it found, with the ceramic's lower half held and the film's outer layers rigid. There is no dipole correction. Each material's crystal and surface energy, and an insulator's band edges, were calculated once beforehand, and aren't among this design's timed runs.", "check_against_measurements": {"summary": "No measurement of wetting was found for these crystals, so the values are unchecked. On insulating oxides and halides, the same method's changes were 0.73 J/m² off, against 0.84 for predicting none.", "properties": {}}, "work_of_adhesion_J_per_m2": 3.38, "work_to_part_J_per_m2": 3.38, "work_to_part_before_sides_relax_J_per_m2": 3.97, "work_to_part_by_PET_MAD_J_per_m2": 2.62, "given_back_as_sides_relax_J_per_m2": {"film": 0.27, "ceramic": 0.31}, "contact_angle_degrees": 69, "metal_surface_energy_J_per_m2": 2.5, "ceramic_surface_energy_mean_of_both_faces_J_per_m2": 1.71, "first_layer_above_highest_ceramic_atom_angstrom": 1.62, "first_layer_to_nearest_ceramic_atom": {"Pt–Pt": {"least_angstrom": 2.54, "mean_angstrom": 2.68, "film_atoms": 15, "film_atoms_near_the_least": 15, "near_means_within_angstrom": 0.35}, "Pt–Si": {"least_angstrom": 2.39, "mean_angstrom": 2.77, "film_atoms": 15, "film_atoms_near_the_least": 9, "near_means_within_angstrom": 0.35}}, "in_the_top_angstrom_of_a_cell_of_the_bare_face": "1 Pt and 1 Si", "area_angstrom2": 112.0, "film_principal_strains": [0.0051, -0.0356], "angle_as_laid_between_film_shortest_in_plane_bond_and_face_shortest_repeat_degrees": 31.1, "k_mesh": [3, 2, 1], "crystals": ["Pt₂Si is indexed in I4/mmm, with a = 3.935 Å, c = 5.933 Å, as DFT relaxed it. It started from the Crystallography Open Database's entry 1539010, which PET-MAD relaxed first."], "structure_relaxed_by_PET_MAD": {"cell_angstrom": [[-4.327, 6.887, 0.0], [-11.94, -6.887, 0.0], [0.0, 0.0, 27.05]], "elements": ["Pt", "Pt", "Pt", "Pt", "Pt", "Pt", "Pt", "Pt", "Si", "Si", "Si", "Si", "Si", "Si", "Si", "Si", "Pt", "Pt", "Pt", "Pt", "Pt", "Pt", "Pt", "Pt", "Pt", "Pt", "Pt", "Pt", "Pt", "Pt", "Pt", "Pt", "Si", "Si", "Si", "Si", "Si", "Si", "Si", "Si", "Pt", "Pt", "Pt", "Pt", "Pt", "Pt", "Pt", "Pt", "Pt", "Pt", "Pt", "Pt", "Pt", "Pt", "Pt", "Pt", "Si", "Si", "Si", "Si", "Si", "Si", "Si", "Si", "Pt", "Pt", "Pt", "Pt", "Pt", "Pt", "Pt", "Pt", "Pt", "Pt", "Pt", "Pt", "Pt", "Pt", "Pt", "Pt", "Pt", "Pt", "Pt", "Pt", "Pt", "Pt", "Pt", "Pt", "Pt", "Pt", "Pt", "Pt", "Pt", "Pt", "Pt", "Pt", "Pt", "Pt", "Pt", "Pt", "Pt", "Pt", "Pt", "Pt", "Pt", "Pt", "Pt", "Pt", "Pt", "Pt", "Pt", "Pt", "Pt", "Pt", "Pt", "Pt", "Pt", "Pt", "Pt", "Pt", "Pt", "Pt", "Pt", "Pt", "Pt", "Pt", "Pt", "Pt", "Pt", "Pt", "Pt", "Pt"], "positions_angstrom": [[-6.636, -0.83, 5.5], [-10.703, -0.83, 5.5], [-12.606, -4.274, 5.5], [-4.732, 2.613, 5.5], [-8.799, 2.613, 5.5], [-8.539, -4.274, 5.5], [-14.77, -0.83, 5.5], [-2.569, -0.83, 5.5], [-8.638, -1.97, 6.004], [-12.706, -1.97, 6.004], [-2.668, 1.473, 6.004], [-6.735, 1.473, 6.004], [-10.802, 1.473, 6.004], [-10.542, -5.414, 6.004], [-4.832, 4.917, 6.004], [-4.572, -1.97, 6.004], [-6.538, -3.131, 6.941], [-10.605, -3.131, 6.941], [-0.567, 0.312, 6.941], [-4.634, 0.312, 6.941], [-8.701, 0.312, 6.941], [-12.768, 0.312, 6.941], [-2.731, 3.756, 6.941], [-6.798, 3.756, 6.941], [-8.571, -2.007, 8.523], [-12.638, -2.007, 8.523], [-2.601, 1.436, 8.523], [-6.668, 1.436, 8.523], [-10.735, 1.436, 8.523], [-10.474, -5.451, 8.523], [-4.764, 4.88, 8.523], [-4.504, -2.007, 8.523], [-6.491, -3.156, 9.353], [-10.558, -3.156, 9.353], [-0.521, 0.288, 9.353], [-4.588, 0.288, 9.353], [-8.655, 0.288, 9.353], [-12.722, 0.288, 9.353], [-2.685, 3.732, 9.353], [-6.752, 3.732, 9.353], [-6.576, -0.843, 10.153], [-10.644, -0.863, 10.19], [-12.521, -4.309, 10.176], [-4.69, 2.61, 10.201], [-8.791, 2.574, 10.146], [-8.488, -4.293, 10.18], [-14.698, -0.88, 10.179], [-2.527, -0.836, 10.203], [-6.483, -3.141, 11.742], [-10.468, -3.147, 11.787], [-0.438, 0.225, 11.741], [-4.566, 0.357, 11.78], [-8.626, 0.277, 11.745], [-12.692, 0.275, 11.743], [-2.603, 3.657, 11.752], [-6.853, 3.717, 11.701], [-6.488, -0.805, 12.653], [-10.526, -0.882, 12.832], [-12.428, -4.334, 12.714], [-4.532, 2.396, 13.611], [-8.752, 2.574, 12.715], [-8.415, -4.275, 12.813], [-14.692, -0.95, 12.785], [-2.384, -1.046, 13.793], [-8.401, -1.936, 13.432], [-12.537, -2.012, 13.304], [-2.437, 1.313, 13.218], [-6.752, 1.44, 13.381], [-10.736, 1.417, 13.275], [-10.378, -5.468, 13.317], [-4.801, 4.664, 13.036], [-4.56, -2.037, 13.362], [-16.317, -1.857, 15.622], [-14.042, -0.548, 15.13], [-11.733, 0.814, 15.603], [-9.144, 2.344, 15.23], [-18.71, -3.159, 15.172], [-14.989, -4.197, 15.524], [-12.681, -2.918, 15.699], [-10.361, -1.461, 15.255], [-7.87, -0.055, 15.443], [-17.341, -5.54, 15.631], [-17.838, 0.351, 15.593], [-15.604, 1.729, 15.703], [-13.204, 3.025, 15.263], [-10.754, 4.532, 15.423], [-20.264, -0.901, 15.653], [-18.4, -1.492, 17.588], [-15.971, -0.1, 17.621], [-13.579, 1.301, 17.522], [-11.206, 2.697, 17.507], [-8.852, 4.025, 17.492], [-16.962, -3.728, 17.59], [-14.534, -2.36, 17.581], [-12.131, -0.986, 17.554], [-9.748, 0.394, 17.486], [-7.418, 1.786, 17.478], [-15.52, -6.041, 17.624], [-13.106, -4.68, 17.647], [-10.657, -3.262, 17.564], [-8.346, -1.925, 17.405], [-5.996, -0.551, 17.582], [-16.466, -1.916, 19.587], [-14.078, -0.538, 19.587], [-11.69, 0.839, 19.587], [-9.302, 2.217, 19.587], [-18.854, -3.293, 19.587], [-15.024, -4.211, 19.587], [-12.636, -2.834, 19.587], [-10.248, -1.456, 19.587], [-7.86, -0.079, 19.587], [-17.412, -5.589, 19.587], [-17.909, 0.38, 19.587], [-15.521, 1.758, 19.587], [-13.133, 3.135, 19.587], [-10.745, 4.513, 19.587], [-20.297, -0.997, 19.587], [-18.382, -1.456, 21.55], [-15.994, -0.079, 21.55], [-13.606, 1.298, 21.55], [-11.218, 2.676, 21.55], [-8.83, 4.053, 21.55], [-16.939, -3.752, 21.55], [-14.551, -2.375, 21.55], [-12.163, -0.997, 21.55], [-9.775, 0.38, 21.55], [-7.387, 1.758, 21.55], [-15.497, -6.048, 21.55], [-13.109, -4.67, 21.55], [-10.721, -3.293, 21.55], [-8.333, -1.916, 21.55], [-5.944, -0.538, 21.55]]}, "structure_relaxed_by_DFT": {"cell_angstrom": [[-4.327, 6.887, 0.0], [-11.94, -6.887, 0.0], [0.0, 0.0, 27.05]], "elements": ["Pt", "Pt", "Pt", "Pt", "Pt", "Pt", "Pt", "Pt", "Si", "Si", "Si", "Si", "Si", "Si", "Si", "Si", "Pt", "Pt", "Pt", "Pt", "Pt", "Pt", "Pt", "Pt", "Pt", "Pt", "Pt", "Pt", "Pt", "Pt", "Pt", "Pt", "Si", "Si", "Si", "Si", "Si", "Si", "Si", "Si", "Pt", "Pt", "Pt", "Pt", "Pt", "Pt", "Pt", "Pt", "Pt", "Pt", "Pt", "Pt", "Pt", "Pt", "Pt", "Pt", "Si", "Si", "Si", "Si", "Si", "Si", "Si", "Si", "Pt", "Pt", "Pt", "Pt", "Pt", "Pt", "Pt", "Pt", "Pt", "Pt", "Pt", "Pt", "Pt", "Pt", "Pt", "Pt", "Pt", "Pt", "Pt", "Pt", "Pt", "Pt", "Pt", "Pt", "Pt", "Pt", "Pt", "Pt", "Pt", "Pt", "Pt", "Pt", "Pt", "Pt", "Pt", "Pt", "Pt", "Pt", "Pt", "Pt", "Pt", "Pt", "Pt", "Pt", "Pt", "Pt", "Pt", "Pt", "Pt", "Pt", "Pt", "Pt", "Pt", "Pt", "Pt", "Pt", "Pt", "Pt", "Pt", "Pt", "Pt", "Pt", "Pt", "Pt", "Pt", "Pt", "Pt", "Pt"], "positions_angstrom": [[-6.636, -0.83, 5.5], [-10.703, -0.83, 5.5], [-12.606, -4.274, 5.5], [-4.732, 2.613, 5.5], [-8.799, 2.613, 5.5], [-8.539, -4.274, 5.5], [-14.77, -0.83, 5.5], [-2.569, -0.83, 5.5], [-8.638, -1.97, 6.004], [-12.706, -1.97, 6.004], [-2.668, 1.473, 6.004], [-6.735, 1.473, 6.004], [-10.802, 1.473, 6.004], [-10.542, -5.414, 6.004], [-4.832, 4.917, 6.004], [-4.572, -1.97, 6.004], [-6.538, -3.131, 6.941], [-10.605, -3.131, 6.941], [-0.567, 0.312, 6.941], [-4.634, 0.312, 6.941], [-8.701, 0.312, 6.941], [-12.768, 0.312, 6.941], [-2.731, 3.756, 6.941], [-6.798, 3.756, 6.941], [-8.571, -2.007, 8.523], [-12.638, -2.007, 8.523], [-2.601, 1.436, 8.523], [-6.668, 1.436, 8.523], [-10.735, 1.436, 8.523], [-10.474, -5.451, 8.523], [-4.764, 4.88, 8.523], [-4.504, -2.007, 8.523], [-6.491, -3.156, 9.353], [-10.558, -3.156, 9.353], [-0.521, 0.288, 9.353], [-4.588, 0.288, 9.353], [-8.655, 0.288, 9.353], [-12.722, 0.288, 9.353], [-2.685, 3.732, 9.353], [-6.752, 3.732, 9.353], [-6.569, -0.845, 10.146], [-10.638, -0.867, 10.184], [-12.511, -4.311, 10.164], [-4.686, 2.606, 10.188], [-8.789, 2.571, 10.15], [-8.48, -4.298, 10.172], [-14.691, -0.888, 10.163], [-2.521, -0.839, 10.192], [-6.47, -3.145, 11.735], [-10.444, -3.153, 11.772], [-0.414, 0.211, 11.718], [-4.552, 0.356, 11.772], [-8.609, 0.274, 11.733], [-12.687, 0.266, 11.723], [-2.587, 3.643, 11.734], [-6.849, 3.709, 11.694], [-6.464, -0.805, 12.628], [-10.513, -0.902, 12.773], [-12.408, -4.34, 12.666], [-4.492, 2.359, 13.517], [-8.752, 2.563, 12.718], [-8.406, -4.276, 12.782], [-14.674, -0.953, 12.728], [-2.347, -1.081, 13.797], [-8.384, -1.937, 13.402], [-12.523, -2.018, 13.282], [-2.39, 1.287, 13.198], [-6.73, 1.446, 13.354], [-10.739, 1.392, 13.24], [-10.362, -5.471, 13.304], [-4.772, 4.645, 12.999], [-4.531, -2.043, 13.336], [-16.368, -1.883, 15.583], [-14.079, -0.575, 15.077], [-11.772, 0.813, 15.533], [-9.2, 2.301, 15.209], [-18.769, -3.206, 15.173], [-15.009, -4.197, 15.452], [-12.695, -2.933, 15.649], [-10.376, -1.463, 15.184], [-7.858, -0.056, 15.389], [-17.324, -5.562, 15.567], [-17.855, 0.344, 15.554], [-15.636, 1.745, 15.646], [-13.231, 3.03, 15.208], [-10.752, 4.535, 15.385], [-20.274, -0.912, 15.611], [-18.406, -1.503, 17.526], [-15.964, -0.095, 17.545], [-13.591, 1.304, 17.457], [-11.226, 2.697, 17.441], [-8.868, 4.011, 17.443], [-16.98, -3.744, 17.519], [-14.544, -2.357, 17.51], [-12.142, -0.986, 17.478], [-9.763, 0.39, 17.414], [-7.439, 1.776, 17.419], [-15.52, -6.04, 17.56], [-13.135, -4.689, 17.583], [-10.673, -3.262, 17.494], [-8.371, -1.929, 17.354], [-6.007, -0.554, 17.505], [-16.477, -1.917, 19.482], [-14.089, -0.54, 19.482], [-11.701, 0.838, 19.482], [-9.312, 2.215, 19.482], [-18.865, -3.294, 19.482], [-15.034, -4.213, 19.482], [-12.646, -2.835, 19.482], [-10.258, -1.458, 19.482], [-7.87, -0.08, 19.482], [-17.422, -5.59, 19.482], [-17.919, 0.379, 19.482], [-15.531, 1.756, 19.482], [-13.143, 3.134, 19.482], [-10.755, 4.511, 19.482], [-20.307, -0.999, 19.482], [-18.392, -1.458, 21.445], [-16.004, -0.08, 21.445], [-13.616, 1.297, 21.445], [-11.228, 2.675, 21.445], [-8.84, 4.052, 21.445], [-16.95, -3.754, 21.445], [-14.562, -2.376, 21.445], [-12.173, -0.999, 21.445], [-9.785, 0.379, 21.445], [-7.397, 1.756, 21.445], [-15.507, -6.049, 21.445], [-13.119, -4.672, 21.445], [-10.731, -3.294, 21.445], [-8.343, -1.917, 21.445], [-5.955, -0.54, 21.445]]}, "notes_on_the_results": {"warnings": ["The ceramic's top, from which the height is taken, is at its highest Si, and 0.59 Å above the bare face's. Of the atoms in its outer 1 Å, 2 of 8 Si have risen by 0.83 to 1.09 Å, 3 of 8 Pt have risen by 0.13 to 0.20 Å and 1 of 8 Pt has sunk by 0.21 Å. The rest have kept their heights within 0.1 Å."]}, "run_times": ["search of a film's placings with PET-MAD (132 atoms): 98 s on 16 vCPUs (AMD EPYC).", "r²SCAN+rVV10 relaxation of a slab, 5 runs (60 to 132 atoms): 32 to 723 s each on 16 vCPUs (AMD EPYC, Intel Xeon)."]}